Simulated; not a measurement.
{"material": "amorphous SiO₂/largely crystalline HfO₂ with an oxide layer of 50% Be and 50% Nb", "family": "dipole layers between amorphous silica and largely crystalline hafnia", "design": {"dopant": "Nb", "codopant": "Be", "share": 50}, "added_cations_1e14_per_cm2": {"Be": 3.63, "Nb": 3.63}, "method": "Learned potentials made this structure. NEP89 quenched the two films, and PET-MAD relaxed them, and then, with every mass set to 25 u, melted the middle of the stack at 5000 K, held it at 3200 K for 4.5 ps, cooled it to 1400 K in 9 ps and then to 100 K, and relaxed it. r²SCAN at 500 eV (PAW, Γ point, dipole correction) then relaxed it for up to 12 steps, towards 0.12 eV/Å. Atoms tagged 0 stayed where the potentials put them, and those tagged 2 moved as one body. The undoped stacks' and crystalline oxides' values were calculated beforehand in the DFT code, with the same PAW files. A threshold shift is the vacuum step of a blank, which is the same stack with a layer of HfO₂, less this stack's.", "check_against_measurements": "This method missed its check: for six elements, differences between mean shifts were 0.32 V off, where 0.25 was allowed and predicting no change gives 0.44. That supports a large change's direction, and not its size. The other quantities are unchecked. No measured shift was compared for Be. No measured shift was compared for Nb.", "limits": "There is no silicon channel, gate metal or fixed charge, and the layer was put at the interface by hand. The potentials have no explicit long-range electrostatics. PET-MAD's energies favour large dipoles more than r²SCAN's do, so it probably exaggerates differences between layers. The slab's free faces can set its gap. The melt's height is fixed by an assumed volume for each oxide, which the added thickness mostly repeats.", "note": "This is one small glass. Its step scatters from glass to glass by 0.6 to 1.2 V, depending on the layer, so only the mean of many is a prediction. A state's shares are as the DFT code divides it among the atoms, and another division would give other shares.", "zero_of_the_shifts": "The blank only adds HfO₂ to HfO₂, which should shift nothing, yet its vacuum step lies 0.26 ± 0.05 V from that of the stack with no layer, for an unknown cause. So the zero of these shifts is unsure by about that much, and those from the blank were mostly more negative than the measured ones. This layer's mean shift is negative from the blank and positive from the stack with no layer, so the calculation doesn't show which way it moves a threshold.", "threshold_shift_of_all_cells_V": {"mean": -0.103, "standard_error": 0.074, "cells": 126, "mean_from_the_stack_with_no_layer": 0.166}, "r2SCAN": {"vacuum_step_hafnia_less_silica_eV": -2.16, "slab_gap_eV": 3.255, "highest_filled_state_shares": {"O": 0.94, "Si": 0.03, "Hf": 0.0, "Be": 0.02, "Nb": 0.0}, "lowest_empty_state_shares": {"O": 0.33, "Si": 0.01, "Hf": 0.04, "Be": 0.0, "Nb": 0.62}, "threshold_shift_V": 0.516, "largest_force_left_eV_per_angstrom": 0.118, "dopants": {"Be": {"effective_coordination_number": 2.9, "oxygen_bond_angstrom": 1.566, "share_of_its_oxygens_on_Si": 0.45, "share_of_its_oxygens_on_Hf": 0.64}, "Nb": {"effective_coordination_number": 5.14, "oxygen_bond_angstrom": 1.954, "share_of_its_oxygens_on_Si": 0.21, "share_of_its_oxygens_on_Hf": 0.79}}, "Si_O_Si_bridges": 43, "oxygens_on_one_Si": 10, "O_O_bonds": 0}, "structure_from_the_learned_potentials": {"cell_angstrom": [10.5, 10.5, 29.0], "elements": "O Si Si O O Si Si O O Si O O Si O O O O O Si O O O O O O O O O Si O O Si O O O Si Si O O O Si O O O Si O O Si O O Si Si Si O Si O O O O Si O O Si Si Si O Si Si O O O O O O Hf O Hf Hf O O O O Hf Hf O Hf O O O O O O Hf Hf O O Hf Hf O O Hf O O Hf Hf O O O O Hf Hf O O Hf O O Hf O O O O O Hf O O Hf O Hf O Hf O O O O Hf O O O Hf O O O O Hf Be O O O O Be O O O O O Nb Nb Be O Nb Nb O O O O Be", "tags": "0111010000010110100011110101010100000000111101111010001110010101110110011122112221212211122212112211221222211112112111221212121112222212112211211111111111111111111111", "positions_angstrom": [[0.079, 10.281, 7.845], [0.745, 3.415, 13.085], [7.088, 6.526, 12.34], [0.709, 3.476, 9.942], [1.404, 2.57, 7.641], [6.966, 2.954, 9.326], [5.028, 10.358, 7.209], [2.867, 2.865, 5.531], [10.083, 4.404, 7.864], [9.795, 4.608, 6.253], [2.537, 8.238, 8.613], [8.494, 3.056, 9.914], [1.362, 2.436, 6.019], [7.1, 7.325, 13.785], [4.05, 0.168, 11.058], [9.0, 10.304, 5.685], [7.688, 7.514, 11.227], [5.268, 10.115, 8.788], [1.043, 3.939, 8.441], [8.203, 4.44, 5.902], [8.536, 9.299, 9.489], [5.187, 4.3, 17.292], [2.279, 2.906, 13.223], [0.549, 8.914, 10.213], [4.459, 1.349, 6.905], [1.471, 10.148, 12.292], [0.972, 0.906, 5.629], [5.674, 5.905, 11.883], [0.024, 10.211, 6.207], [0.372, 7.669, 12.528], [4.045, 9.175, 6.676], [5.072, 4.738, 10.901], [6.815, 3.069, 7.685], [0.403, 8.743, 5.686], [2.076, 5.134, 8.046], [9.358, 0.05, 8.897], [3.682, 5.298, 8.268], [0.218, 3.483, 5.492], [10.279, 6.094, 5.803], [7.656, 1.917, 5.566], [3.26, 7.8, 13.885], [9.215, 9.578, 11.989], [10.207, 2.679, 12.064], [4.419, 3.53, 11.764], [0.621, 7.326, 6.426], [3.977, 5.349, 9.865], [4.557, 4.062, 14.238], [5.444, 0.25, 10.284], [6.603, 9.933, 11.151], [2.228, 7.192, 6.215], [0.303, 9.172, 11.816], [4.264, 2.882, 6.377], [7.805, 0.562, 6.431], [8.265, 0.832, 7.976], [9.937, 2.574, 10.469], [6.129, 1.715, 9.957], [6.3, 4.28, 9.971], [6.435, 10.212, 6.426], [4.238, 3.925, 7.634], [1.334, 6.434, 12.048], [4.31, 6.599, 7.514], [1.331, 6.496, 10.402], [3.308, 7.849, 7.224], [3.933, 2.9, 13.201], [1.149, 7.73, 9.306], [9.986, 1.018, 10.031], [7.058, 3.302, 6.114], [7.986, 9.105, 11.005], [2.82, 6.819, 12.638], [5.545, 3.432, 5.497], [0.199, 7.421, 8.01], [7.438, 2.348, 17.937], [5.681, 9.814, 14.954], [4.518, 1.908, 17.868], [4.21, 3.846, 21.982], [0.328, 3.849, 23.456], [5.837, 2.003, 19.368], [5.744, 9.03, 19.316], [5.626, 5.601, 21.499], [3.096, 5.596, 21.694], [2.77, 0.345, 23.505], [2.246, 5.212, 18.771], [6.874, 2.096, 23.082], [0.295, 5.75, 19.249], [8.348, 5.597, 21.694], [6.875, 9.095, 23.082], [0.842, 4.99, 12.632], [1.698, 0.262, 19.571], [8.77, 5.485, 18.039], [8.02, 7.345, 23.506], [5.579, 3.849, 23.454], [5.623, 2.099, 21.497], [3.079, 0.422, 18.047], [1.625, 9.094, 23.084], [8.446, 7.547, 15.915], [1.794, 9.014, 17.739], [1.625, 5.595, 23.085], [4.212, 7.347, 21.983], [2.946, 4.354, 16.283], [0.022, 9.702, 15.242], [1.625, 2.096, 23.082], [0.329, 0.349, 23.456], [10.163, 3.832, 19.737], [9.462, 3.846, 21.982], [9.461, 7.348, 21.982], [0.328, 7.351, 23.458], [0.374, 2.1, 21.499], [6.538, 5.843, 15.997], [9.604, 0.438, 19.812], [8.489, 0.599, 17.674], [6.278, 8.12, 15.524], [3.097, 9.095, 21.694], [9.579, 7.404, 19.84], [8.358, 7.461, 18.092], [8.02, 0.345, 23.505], [8.777, 1.322, 15.742], [0.498, 1.011, 15.616], [4.274, 7.503, 19.827], [2.77, 7.343, 23.507], [3.096, 2.098, 21.693], [10.374, 1.396, 17.564], [8.347, 9.097, 21.694], [0.454, 1.969, 19.445], [2.771, 3.846, 23.508], [0.032, 2.84, 14.516], [9.46, 0.347, 21.981], [4.534, 0.348, 19.885], [7.253, 4.304, 17.538], [4.299, 3.625, 19.848], [4.21, 0.347, 21.981], [5.578, 0.351, 23.455], [0.376, 5.601, 21.5], [8.347, 2.098, 21.692], [5.578, 7.35, 23.458], [0.286, 7.819, 15.762], [0.375, 9.1, 21.498], [6.762, 4.268, 19.485], [2.115, 2.472, 18.419], [6.875, 5.595, 23.084], [5.625, 9.1, 21.499], [6.951, 0.207, 19.098], [9.409, 9.234, 17.892], [8.021, 3.845, 23.507], [0.428, 9.135, 19.334], [3.031, 10.141, 12.089], [2.083, 7.734, 14.982], [2.32, 0.815, 16.253], [6.745, 8.634, 17.468], [4.219, 9.187, 17.964], [4.667, 10.478, 14.016], [0.285, 6.876, 17.516], [6.862, 7.112, 19.498], [10.126, 6.1, 14.801], [4.561, 7.079, 14.654], [3.878, 6.64, 17.074], [4.467, 5.244, 15.708], [3.392, 3.813, 18.187], [6.52, 5.67, 20.131], [8.264, 4.013, 15.55], [8.34, 5.811, 14.769], [3.02, 7.584, 18.399], [4.417, 1.437, 13.59], [8.091, 5.342, 12.913], [3.697, 9.296, 13.352], [1.596, 7.443, 19.738], [9.017, 2.728, 15.156]]}, "structure_after_r2SCAN": {"cell_angstrom": [10.5, 10.5, 29.0], "elements": "O Si Si O O Si Si O O Si O O Si O O O O O Si O O O O O O O O O Si O O Si O O O Si Si O O O Si O O O Si O O Si O O Si Si Si O Si O O O O Si O O Si Si Si O Si Si O O O O O O Hf O Hf Hf O O O O Hf Hf O Hf O O O O O O Hf Hf O O Hf Hf O O Hf O O Hf Hf O O O O Hf Hf O O Hf O O Hf O O O O O Hf O O Hf O Hf O Hf O O O O Hf O O O Hf O O O O Hf Be O O O O Be O O O O O Nb Nb Be O Nb Nb O O O O Be", "tags": "0111010000010110100011110101010100000000111101111010001110010101110110011122112221212211122212112211221222211112112111221212121112222212112211211111111111111111111111", "positions_angstrom": [[0.079, 10.281, 7.845], [0.626, 3.626, 13.039], [7.038, 6.639, 12.256], [0.712, 3.487, 9.944], [1.404, 2.57, 7.641], [6.952, 2.998, 9.318], [5.028, 10.358, 7.209], [2.867, 2.865, 5.531], [10.083, 4.404, 7.864], [9.795, 4.608, 6.253], [2.537, 8.238, 8.613], [8.478, 3.116, 9.893], [1.362, 2.436, 6.019], [7.041, 7.527, 13.644], [4.013, 0.338, 11.01], [9.0, 10.304, 5.685], [7.678, 7.562, 11.122], [5.268, 10.115, 8.788], [1.043, 3.939, 8.441], [8.203, 4.44, 5.902], [8.491, 9.318, 9.45], [5.04, 4.705, 17.176], [2.154, 3.121, 13.213], [0.492, 8.998, 10.151], [4.459, 1.349, 6.905], [1.388, 10.335, 12.164], [0.972, 0.906, 5.629], [5.626, 6.012, 11.83], [0.024, 10.211, 6.207], [0.314, 7.861, 12.514], [4.045, 9.175, 6.676], [5.04, 4.821, 10.874], [6.815, 3.069, 7.685], [0.403, 8.743, 5.686], [2.076, 5.134, 8.046], [9.358, 0.05, 8.897], [3.682, 5.298, 8.268], [0.218, 3.483, 5.492], [10.279, 6.094, 5.803], [7.656, 1.917, 5.566], [3.165, 8.09, 13.804], [9.136, 9.685, 11.932], [10.136, 2.802, 12.044], [4.334, 3.671, 11.756], [0.621, 7.326, 6.426], [3.941, 5.418, 9.854], [4.394, 4.36, 14.201], [5.416, 0.313, 10.252], [6.533, 9.959, 11.136], [2.228, 7.192, 6.215], [0.232, 9.332, 11.736], [4.264, 2.882, 6.377], [7.805, 0.562, 6.431], [8.265, 0.832, 7.976], [9.911, 2.619, 10.447], [6.14, 1.749, 9.947], [6.262, 4.314, 9.967], [6.435, 10.212, 6.426], [4.238, 3.925, 7.634], [1.265, 6.616, 12.034], [4.31, 6.599, 7.514], [1.284, 6.599, 10.405], [3.308, 7.849, 7.224], [3.805, 3.144, 13.202], [1.127, 7.795, 9.285], [9.949, 1.054, 10.032], [7.058, 3.302, 6.114], [7.925, 9.164, 10.953], [2.743, 7.032, 12.622], [5.545, 3.432, 5.497], [0.199, 7.421, 8.01], [7.26, 2.794, 17.854], [5.706, 10.123, 14.7], [4.324, 2.383, 17.727], [4.027, 4.346, 21.824], [0.145, 4.349, 23.299], [5.641, 2.469, 19.221], [5.571, 9.479, 19.14], [5.442, 6.101, 21.341], [2.912, 6.096, 21.536], [2.586, 0.845, 23.347], [2.066, 5.694, 18.631], [6.69, 2.595, 22.925], [0.135, 6.215, 19.108], [8.164, 6.097, 21.537], [6.691, 9.595, 22.925], [0.736, 5.192, 12.606], [1.5, 0.754, 19.453], [8.642, 5.957, 17.889], [7.836, 7.845, 23.348], [5.396, 4.349, 23.296], [5.439, 2.599, 21.339], [2.901, 0.87, 17.945], [1.442, 9.594, 22.926], [8.359, 7.924, 15.747], [1.651, 9.498, 17.638], [1.441, 6.095, 22.927], [4.028, 7.846, 21.826], [2.775, 4.83, 16.165], [-0.081, 10.037, 15.048], [1.441, 2.595, 22.925], [0.145, 0.849, 23.298], [9.963, 4.316, 19.6], [9.278, 4.346, 21.825], [9.277, 7.848, 21.825], [0.144, 7.851, 23.301], [0.19, 2.6, 21.341], [6.447, 6.217, 15.91], [9.404, 0.932, 19.659], [8.296, 1.03, 17.587], [6.244, 8.463, 15.351], [2.914, 9.595, 21.537], [9.419, 7.889, 19.686], [8.218, 7.924, 17.945], [7.836, 0.845, 23.347], [8.585, 1.642, 15.646], [0.331, 1.344, 15.521], [4.097, 7.98, 19.676], [2.586, 7.843, 23.349], [2.913, 2.598, 21.536], [10.202, 1.837, 17.431], [8.163, 9.597, 21.536], [0.266, 2.46, 19.284], [2.587, 4.345, 23.35], [-0.13, 3.164, 14.468], [9.277, 0.847, 21.823], [4.332, 0.826, 19.728], [7.116, 4.745, 17.452], [4.125, 4.135, 19.699], [4.026, 0.847, 21.824], [5.394, 0.85, 23.297], [0.192, 6.101, 21.342], [8.163, 2.597, 21.535], [5.394, 7.849, 23.3], [0.157, 8.157, 15.567], [0.191, 9.599, 21.341], [6.605, 4.764, 19.368], [1.933, 2.95, 18.29], [6.692, 6.095, 22.926], [5.442, 9.599, 21.342], [6.741, 0.654, 18.974], [9.25, 9.694, 17.758], [7.837, 4.345, 23.349], [0.271, 9.609, 19.19], [2.938, 10.364, 11.992], [2.012, 8.054, 14.922], [2.149, 1.252, 16.149], [6.611, 9.071, 17.291], [4.066, 9.639, 17.794], [4.595, 10.743, 13.874], [0.167, 7.367, 17.379], [6.699, 7.587, 19.349], [10.046, 6.361, 14.735], [4.501, 7.42, 14.545], [3.785, 7.051, 16.969], [4.351, 5.632, 15.595], [3.222, 4.271, 18.038], [6.338, 6.165, 19.993], [8.145, 4.33, 15.53], [8.262, 6.097, 14.705], [2.845, 8.02, 18.243], [4.303, 1.703, 13.604], [8.033, 5.488, 12.891], [3.592, 9.571, 13.273], [1.439, 7.919, 19.608], [8.852, 3.041, 15.08]]}, "run_times": ["melt and quench of 2 cells with the learned potential PET-MAD, 64 runs (166 atoms): 3,505 to 8,430 s each on 4 vCPUs (AMD EPYC).", "r²SCAN relaxation, 128 runs (166 atoms): 115 to 928 s each on 16 vCPUs (AMD EPYC, Intel Xeon).", "HSE06 single point, 4 runs (166 atoms): 408 to 660 s each on 16 vCPUs (AMD EPYC, Intel Xeon)."]}